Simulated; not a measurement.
{"formula": "NaNbSe2", "space_group": "P6_3/mmc", "property": "band gap under pressure", "method": {"name": "r²SCAN, from cells of slightly less and more volume with the shape and atoms relaxed, at 0 K", "program": "dft", "known_error": "In our tests of r²SCAN on nine mostly stiff crystals without moments, the gap's dE/d ln V was on average 1.0 eV from the measured one and its dE/dP 7 meV per GPa, though a soft crystal's error per GPa can be many times that."}, "values": {"gap_slope_with_pressure_meV_per_GPa": 18.2, "gap_slope_with_log_volume_eV": -1.24, "least_direct_gap_slope_with_log_volume_eV": -2.51, "hydrostatic_bulk_modulus_GPa": 68.1}, "structure": {"cell": {"a": 3.565, "c": 14.838}, "sites": [["Na", "2a", 0, 0, 0], ["Nb", "2b", 0, 0, 0.25], ["Se", "4f", "1/3", "2/3", 0.1395]], "relaxed_in": "r²SCAN", "starting_structure": "a calculated one from the Materials Project"}, "ground_state": {"method": "r²SCAN", "program": "dft", "energy_above_hull_meV_per_atom": 0, "band_gap_eV": 0.7, "magnetic_order": "none"}, "notes_on_the_results": {"notes": ["With 2% less and more volume (steps of 0.02 in ln V), and the shape and atoms relaxed, the pressure changes by +1.42 and −1.30 GPa, which is a bulk modulus of 68.1 GPa. Each 1% of volume changes a by 0.30% and c by 0.40%.", "The r²SCAN gap changes by +24 meV when squeezed and by −25 meV when stretched, so dE/d ln V is −1.24 eV and dE/dP is 18.2 meV per GPa.", "The least direct gap changes by +51 meV when squeezed and by −49 meV when stretched, so its dE/d ln V is −2.51 eV and its dE/dP is 36.8 meV per GPa.", "The remaining notes are on the crystal's structure and ground state.", "At its size, the gap in r²SCAN is typically 20 to 40% too narrow, by our tests, and can be under half the real one."]}, "run_times": {"this_property": ["r²SCAN relaxation in a fixed cell, 5 runs (8 atoms, 363 k-points): from 12 s (1 step) to 21 s (3 steps) on 4 vCPUs (AMD EPYC), summing to 76 s.", "r²SCAN single point with band energies, 3 runs (8 atoms, 243 k-points, bands at 27 k-points): 10 to 11 s each on 4 vCPUs (AMD EPYC), summing to 32 s.", "Together these used 7.2 vCPU-minutes."]}}